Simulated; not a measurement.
{"formula": "RbNaTiS3", "space_group": "Cmcm", "property": "electric field gradients and quadrupole couplings", "method": {"name": "r²SCAN+rVV10", "program": "dft", "known_error": "In our tests on 74 crystals, 83 quadrupole couplings of various elements lay typically 10% from the measured ones, and within 25% four times in five, though small ones can be far off."}, "notes": ["The gradients are for atoms at rest. Vzz is the tensor's principal value of largest size. A coupling is the size of eQVzz/h, for the isotope's tabulated quadrupole moment Q (Stone, IAEA, INDC(NDS)-0833, 2021). A site's number counts its element's sites in the structure's order.", "The remaining notes are on the crystal's structure and ground state.", "The gap in r²SCAN+rVV10 is typically 20 to 30% too narrow, by our tests."], "caution": "Some of these results are doubtful; see the notes after them.", "values": {"sites": {"Rb": {"Vzz_1e21_V_per_m2": 4.5, "asymmetry": 0.59, "isotope": "87Rb", "quadrupole_coupling_size_MHz": 14.5, "highest_NQR_line_MHz": 7.67}, "Na": {"Vzz_1e21_V_per_m2": 0.37, "asymmetry": 0.83, "Vzz_axis": "along b (towards a neighbouring S)", "isotope": "23Na", "quadrupole_coupling_size_MHz": 0.93, "highest_NQR_line_MHz": 0.516}, "Ti": {"Vzz_1e21_V_per_m2": 1.04, "asymmetry": 0.55, "isotope": "49Ti", "quadrupole_coupling_size_MHz": 6.23, "highest_NQR_line_MHz": 1.29}, "S1": {"Vzz_1e21_V_per_m2": 0.42, "asymmetry": 0.54, "isotope": "33S", "quadrupole_coupling_size_MHz": 0.71, "highest_NQR_line_MHz": 0.372}, "S2": {"Vzz_1e21_V_per_m2": -2.09, "asymmetry": 0.92, "isotope": "33S", "quadrupole_coupling_size_MHz": 3.5, "highest_NQR_line_MHz": 1.98}}}, "structure": {"cell": {"a": 7.096, "b": 12.939, "c": 6.684}, "sites": [["Rb", "4c", 0, 0.2519, 0.25], ["Na", "4c", 0, 0.5708, 0.25], ["Ti", "4c", 0, 0.9469, 0.25], ["S", "4c", 0, 0.7772, 0.25], ["S", "8e", 0.2238, 0, 0]], "relaxed_in": "r²SCAN+rVV10", "starting_structure": "a calculated one from the Alexandria database"}, "ground_state": {"method": "r²SCAN+rVV10", "program": "dft", "energy_above_hull_meV_per_atom": 18, "magnetic_order": "none"}, "notes_on_the_results": {"notes": ["Where the asymmetry is near 1, Vzz's sign and axis say little.", "The remaining notes are on the crystal's structure and ground state.", "Another structure of this formula, one built by analogy with a form of RbNaTiO₃, in space group C2/c, lies 15 meV per atom below the crystal."]}, "run_times": {"this_property": ["r²SCAN+rVV10 single point with electric field gradients (12 atoms, 128 k-points): 25 s on 4 vCPUs (Intel Xeon)."]}}